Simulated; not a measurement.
{"formula": "Ba6RhAgAu", "space_group": "P-31c", "property": "electric field gradients and quadrupole couplings", "method": {"name": "r²SCAN", "program": "dft", "known_error": "These runs use's own PAW data, which differ from the ground state's."}, "notes": ["The gradients are for atoms at rest. Vzz is the tensor's principal value of largest size. A coupling is the size of eQVzz/h, for the isotope's tabulated quadrupole moment Q (Stone, IAEA, INDC(NDS)-0833, 2021).", "Spin–orbit coupling is left out, which can move the gradients at and beside Au. In our tests it moved some heavy elements' by next to nothing, and Bi's in Bi₂Se₃ by over half."], "caution": "Some of these results are doubtful; see the notes after them.", "values": {"sites": {"Ba": {"Vzz_1e21_V_per_m2": -5.81, "asymmetry": 0.89, "isotope": "137Ba", "quadrupole_coupling_size_MHz": 33.2, "highest_NQR_line_MHz": 18.7}, "Rh": {"Vzz_1e21_V_per_m2": 0.38, "asymmetry": 0.0}, "Ag": {"Vzz_1e21_V_per_m2": -0.13, "asymmetry": 0.0}, "Au": {"Vzz_1e21_V_per_m2": -2.8, "asymmetry": 0.0, "Vzz_axis": "along c", "isotope": "197Au", "quadrupole_coupling_size_MHz": 37.0, "highest_NQR_line_MHz": 18.5}}}, "structure": {"cell": {"a": 8.016, "c": 15.219}, "sites": [["Ba", "12i", 0.0198, 0.3542, 0.1335], ["Rh", "2c", "1/3", "2/3", 0.25], ["Ag", "2b", 0, 0, 0], ["Au", "2d", "2/3", "1/3", 0.25]], "relaxed_in": "r²SCAN", "starting_structure": "a calculated one from the Alexandria database"}, "ground_state": {"method": "r²SCAN", "program": "dft", "energy_above_hull_meV_per_atom": 17, "magnetic_order": "none", "kind_of_order_is_decided_in_this_method": false}, "notes_on_the_results": {"notes": ["At Au, a coarser mesh of k-points changes the gradient by 9%.", "By Löwdin's projections in the DFT code, Au's d orbitals hold 9.70 electrons, and dxy + dx²−y² − (dxz + dyz)/2 − dz² is −0.01, with z along the axis of Vzz. These counts move charge from anions to cations, so they compare only between sites with like neighbours, and to about 0.03 electron. A positive imbalance makes Vzz more positive, but uneven p orbitals, which aren't counted, often outweigh it.", "The gradient at Au is less sure than the known error says. Those of linear gold(I) were 11 to 38% too small, and those of square-planar gold(III) up to 1.9 mm/s off, most of all where the measured one is near zero.", "At Ba, Rh and Ag, a coarser mesh of k-points may change the gradient by up to a quarter, or by 0.04 × 10²¹ V/m² where it is small.", "Where the asymmetry is near 1, Vzz's sign and axis say little."]}, "run_times": {"this_property": ["r²SCAN single point with electric field gradients (18 atoms, 320 k-points): 5.8 min on 4 vCPUs (Intel Xeon).", "r²SCAN single point with electric field gradients on a coarser k-mesh as a check (18 atoms, 144 k-points): 98 s on 4 vCPUs (Intel Xeon).", "r²SCAN single point (18 atoms, 144 k-points): 29 s on 16 vCPUs (AMD EPYC).", "Together these used 38 vCPU-minutes."]}}